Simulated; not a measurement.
{"material": "amorphous Sc₂O₃", "defect": "holes trapped by the film itself, singly and as a closed-shell pair", "method": "These results are calculated by density functional theory, in the hybrid HSE06 unless a key names another functional. The film is modelled by 6 periodic cells, with no surface, which were chosen from 11 for a low energy and a wide gap. First the learned potential PET-MAD-S 1.6 quenched them from the melt at about 300 K/ps, with springs to keep hot anions from pairing. r²SCAN then aged each by keeping whichever of over 100 local disturbances lowered it, and r²SCAN+rVV10 relaxed it to zero stress. Plain r²SCAN then relaxed its atoms once more. Each site is one cell, with the deepest trap that was found in it at each charge. A pair can lie elsewhere than a single carrier, or switch several bonds, so U needn't be one trap's. Our plane-wave PAW DFT code relaxed each charge at fixed volume and spin, first in r²SCAN (500 eV) from distorted starts and from the neighbouring charges' structures, and then in HSE06 (450 eV) from the best of those, at Γ. Spin–orbit coupling and zero-point motion are left out. Charged cells have Kumagai and Oba's correction, and vertical levels that of Gake et al., both in our own code, with the film's dielectric constants from perturbation theory in r²SCAN, at Γ in one to three of its cells.", "known_error": "In our tests, mostly on vacancies, H and main-group guests in oxides and nitrides, a site's thermodynamic level in HSE06 moved by 0.05 eV in VASP at the same structures (root mean square), by 0.2 in a cell four times as large, and by 0.2 with 60% more starts, which moved a mean of six sites by 0.1. Most hardly moved, and a few by 1 eV or more. Those starts moved HSE06's vertical levels by 0.4 eV, and formation energies in both HSE06 and r²SCAN by 0.2, apart from two sites in Si₃N₄. Where we compared them, HSE06's gaps of such cells lay from about 1.5 eV under measured ones (SiO₂ and AlN) to about 1 over (Nb₂O₅), so whether a level near an edge is in a real film's gap isn't settled.", "check_against_measurements": "In HSE06, eleven vertical levels in amorphous oxides were 0.9 eV from measured absorption, photoemission and detrapping energies (root mean square), which misses our bar of 0.6, though an absorption also has the attraction that these leave out. The error in a change was 1.2 eV, against 2.1 for predicting none. HSE06's thermodynamic levels in two silicate glasses failed against redox potentials in melts: under 80% of pairs were in order, and changes were worse than predicting none. A melt compensates each charge and these cells don't, and the errors follow the defect's charge, by about 1 eV for each unit.", "definitions": "A level is the Fermi level at which two relaxed charges are equal in energy, whatever barrier lies between them. A vertical level keeps the atoms of its first charge, and has no attraction between electron and hole. Each method's edges are its own highest filled and lowest empty levels of the same cell with nothing added. They can be tail states, and they and the film's own traps can lie on the miscoordinated atoms that a fast quench leaves. U is the level at which a charge gains an electron less that at which it loses one. A carrier counts as spread if under about half of it lies in a sphere of 15 atoms' volume. So small a cell can't hold a shallow, hydrogen-like state. A state with no unpaired electron is spin-restricted. Each method has its own state of each charge, which is the lowest that it found, except that one with a spread carrier has to be 0.7 eV lower to count. Charges that weren't tried can be lower, as the film itself can trap further carriers. A bond is any contact within 0.45 Å of the covalent radii's sum that no third atom bridges at over 80°. An atom's spin or share is that in its Voronoi cell.", "charges_tried": ["+2", "+1", "0"], "site": "2 of 6", "the_host_cells_atoms_by_number_of_bonds_in_r2scan": {"O": {"3": 11, "4": 45, "5": 7}, "Sc": {"5": 8, "6": 30, "7": 4}}, "structure_before_relaxing_made_from_the_r2scan_host": {"lattice_angstrom": [[10.679, -0.24, -0.028], [-0.235, 10.701, 0.098], [-0.025, 0.101, 10.913]], "positions_angstrom": {"O1": [5.92, 8.95, 7.25], "O2": [6.5, 0.96, 1.56], "O3": [4.73, 3.15, 10.09], "O4": [3.81, 9.25, 5.46], "O5": [9.81, 4.94, 9.51], "O6": [1.84, 2.61, 9.66], "O7": [7.62, 6.35, 4.8], "O8": [2.94, 4.02, 7.15], "O9": [4.9, 6.62, 2.49], "O10": [10.43, 7.69, 9.77], "O11": [0.27, 3.4, 7.5], "O12": [9.78, 7.19, 1.46], "O13": [8.66, 9.43, 6.65], "O14": [5.4, 3.87, 2.18], "O15": [4.37, 1.11, 4.86], "O16": [0.79, 4.89, 5.34], "O17": [3.0, 8.47, 8.51], "O18": [10.64, 4.6, 1.45], "O19": [6.37, 9.04, 4.39], "O20": [2.04, 5.55, 9.33], "O21": [6.69, 1.15, 6.98], "O22": [1.56, 1.5, 5.84], "O23": [7.28, 8.79, 1.49], "O24": [6.85, 0.42, 9.81], "O25": [7.48, 5.99, 2.14], "O26": [5.34, 8.42, 10.46], "O27": [2.29, 5.14, 2.94], "O28": [6.1, 3.7, 5.0], "O29": [8.24, 4.05, 6.85], "O30": [1.29, 0.36, 8.32], "O31": [7.5, 6.68, 7.44], "O32": [1.8, 9.59, 10.68], "O33": [0.9, 9.57, 5.97], "O34": [9.41, 0.89, 8.47], "O35": [2.54, 3.85, 0.85], "O36": [9.06, 3.63, 4.31], "O37": [9.48, 1.37, 5.72], "O38": [9.7, -0.19, 11.23], "O39": [3.92, 1.31, 7.78], "O40": [8.08, 3.59, 1.12], "O41": [8.03, 8.69, 9.21], "O42": [1.45, 1.08, 0.92], "O43": [2.27, 7.43, 3.95], "O44": [7.36, 2.96, 9.67], "O45": [1.53, 10.26, 3.21], "O46": [9.19, 9.48, 3.32], "O47": [4.82, 6.32, 5.17], "O48": [4.97, 6.29, 7.97], "O49": [2.33, 6.69, 6.5], "O50": [10.19, 6.74, 4.07], "O51": [10.32, 6.41, 6.93], "O52": [7.57, 6.5, 10.36], "O53": [10.01, 2.49, 10.49], "O54": [8.98, 1.26, 2.2], "O55": [6.88, 1.05, 4.25], "O56": [2.14, 6.92, 0.93], "O57": [3.67, 1.61, 2.14], "O58": [4.33, 9.41, 2.17], "O59": [0.57, 2.4, 3.29], "O60": [5.45, 3.69, 7.64], "O61": [4.99, 5.65, 10.79], "O62": [4.11, 0.42, 10.58], "O63": [3.42, 3.53, 4.47], "Sc64": [9.56, 3.13, 2.46], "Sc65": [4.39, 2.8, 6.05], "Sc66": [9.19, 6.71, 8.6], "Sc67": [9.34, 5.32, 5.41], "Sc68": [2.61, 10.26, 1.5], "Sc69": [2.02, 2.23, 7.72], "Sc70": [4.03, 4.77, 8.87], "Sc71": [5.4, 2.01, 3.08], "Sc72": [3.97, 7.75, 6.91], "Sc73": [6.36, 5.16, 6.64], "Sc74": [5.76, 1.93, 8.77], "Sc75": [3.26, 2.12, 0.15], "Sc76": [9.01, 8.55, 0.05], "Sc77": [5.55, 10.08, 0.5], "Sc78": [1.72, 7.7, 9.99], "Sc79": [8.94, 5.42, 0.62], "Sc80": [-0.39, 10.89, 6.84], "Sc81": [1.17, 5.24, 7.44], "Sc82": [2.37, 3.09, 2.8], "Sc83": [7.77, 2.39, 5.55], "Sc84": [7.61, 10.4, 8.22], "Sc85": [6.18, 7.11, 0.94], "Sc86": [0.82, 4.22, 10.56], "Sc87": [7.37, 8.13, 5.98], "Sc88": [0.87, 7.71, 5.48], "Sc89": [8.61, 7.55, 3.05], "Sc90": [3.53, 5.56, 1.33], "Sc91": [5.51, 10.53, 5.68], "Sc92": [6.29, 7.58, 8.94], "Sc93": [2.85, 10.33, 9.07], "Sc94": [9.14, 3.12, 8.57], "Sc95": [0.04, 0.42, 2.34], "Sc96": [6.23, 3.95, 0.29], "Sc97": [0.89, 6.57, 2.48], "Sc98": [4.29, 8.16, 3.73], "Sc99": [7.44, 10.43, 3.02], "Sc100": [6.1, 5.31, 3.58], "Sc101": [2.54, -0.04, 4.89], "Sc102": [2.83, 5.45, 4.86], "Sc103": [0.22, 2.91, 5.29], "Sc104": [8.21, 1.5, 0.21], "Sc105": [0.36, 1.0, 10.06]}}, "gap_in_hse06_ev": 5.66, "gap_in_r2scan_ev": 4.41, "levels": [{"charges": "+2/+1", "above_valence_edge_in_hse06_ev": 1.84, "below_conduction_edge_in_hse06_ev": 3.83, "above_valence_edge_in_r2scan_ev": 0.87}, {"charges": "+1/0", "above_valence_edge_in_hse06_ev": 0.85, "below_conduction_edge_in_hse06_ev": 4.82, "above_valence_edge_in_r2scan_ev": 0.22}, {"charges": "+2/0", "above_valence_edge_in_hse06_ev": 1.34, "below_conduction_edge_in_hse06_ev": 4.32, "above_valence_edge_in_r2scan_ev": 0.55}], "vertical_levels": [{"from_charge": "+1", "to_charge": "0", "above_valence_edge_in_hse06_ev": 2.5, "below_conduction_edge_in_hse06_ev": 3.16}], "u_by_charge_in_hse06_ev": {"+1": -0.99}, "states_in_hse06": [{"charge": "+2", "unpaired_electrons": 0, "carriers": "bound", "lowest_of_the_charges_tried_at_fermi_levels": "below 1.34 eV", "correction_included_in_hse06_ev": 0.44, "new_bonds_between_anions": ["O32–O42 at 1.46 Å"], "trapped_pairs": [{"what": "two holes, in a new bond", "mainly_on": [{"atom": "O32", "bonds": "O at 1.46, Sc at 2.23, Sc at 2.23, Sc at 2.31 Å"}, {"atom": "O42", "bonds": "O at 1.46, Sc at 2.20, Sc at 2.21, Sc at 2.22 Å"}]}], "other_minima": [{"uncorrected_energy_over_this_in_hse06_ev": 0.63, "unpaired_electrons": 0}], "unpaired_electrons_tried_in_either_method": [0], "starts": {"HSE06": 2, "r²SCAN": 17}, "largest_force_ev_per_angstrom": 0.023, "relaxed_positions_of_atoms_that_moved_over_0.15_angstrom": {"O5": [9.76, 5.12, 9.57], "O6": [1.75, 2.52, 9.79], "O10": [10.69, 7.92, 9.73], "O13": [8.74, 9.3, 7.02], "O23": [7.36, 8.73, 1.65], "O24": [6.54, 0.41, 9.76], "O32": [0.45, 9.96, 12.13], "O34": [9.39, 1.06, 8.24], "O37": [9.55, 1.23, 5.45], "O38": [9.1, -0.06, 10.51], "O41": [8.08, 8.38, 9.5], "O42": [1.0, 0.58, 0.92], "O45": [1.62, 10.51, 3.55], "O46": [9.13, 9.43, 3.58], "O52": [7.18, 6.04, 10.53], "O54": [9.03, 1.09, 2.11], "O61": [4.7, 5.58, 10.69], "O62": [3.62, 0.12, 10.69], "Sc66": [9.34, 6.93, 8.56], "Sc68": [2.57, 10.3, 1.86], "Sc74": [5.86, 1.98, 8.61], "Sc76": [9.33, 8.66, 0.16], "Sc77": [5.33, 10.05, 0.48], "Sc78": [1.83, 7.45, 9.88], "Sc84": [7.76, 10.28, 8.64], "Sc87": [7.41, 8.15, 6.12], "Sc92": [6.3, 7.39, 9.06], "Sc93": [2.89, 10.42, 8.87], "Sc94": [9.09, 3.28, 8.58], "Sc95": [0.0, 0.35, 2.87], "Sc101": [2.65, 0.03, 5.2], "Sc104": [8.03, 1.51, 0.25], "Sc105": [0.07, 1.14, 9.88]}}, {"charge": "+1", "unpaired_electrons": 1, "carriers": "bound", "correction_included_in_hse06_ev": 0.09, "atoms_with_most_spin": [{"atom": "O32", "spin": 0.74, "bonds": "Sc at 2.13, Sc at 2.17, Sc at 2.18 Å"}, {"atom": "O62", "spin": 0.22, "bonds": "Sc at 2.07, Sc at 2.09, Sc at 2.12, Sc at 2.27 Å"}], "other_minima": [{"uncorrected_energy_over_this_in_hse06_ev": 0.06, "unpaired_electrons": 1}], "unpaired_electrons_tried_in_either_method": [1], "starts": {"HSE06": 6, "r²SCAN": 9}, "largest_force_ev_per_angstrom": 0.03, "relaxed_positions_of_atoms_that_moved_over_0.15_angstrom": {"O10": [10.55, 7.79, 9.77], "O32": [1.95, 9.55, 10.74], "O62": [3.96, 0.26, 10.59], "Sc68": [2.64, 10.34, 1.68], "Sc78": [1.8, 7.58, 9.92]}}, {"charge": "0", "unpaired_electrons": 0, "lowest_of_the_charges_tried_at_fermi_levels": "above 1.34 eV", "unpaired_electrons_tried_in_either_method": [0], "starts": {"HSE06": 2, "r²SCAN": 4}, "largest_force_ev_per_angstrom": 0.011}]}